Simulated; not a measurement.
{"formula": "C5H3ClCuNS", "space_group": "P2_1/c", "property": "spin–orbit splittings at the band edges", "method": {"name": "r²SCAN with spin–orbit coupling", "program": "dft", "known_error": "In our tests on 11 semiconductors with no atom heavier than tellurium, r²SCAN's split-off energies were typically 5% under the measured ones (in Carrier and Wei, arXiv:cond-mat/0403409), while its gaps are usually too narrow, and its spin splittings have had only one test against measurement (Sakano et al., arXiv:1205.3005)."}, "notes": ["The bands, and so the gap, were made self-consistent with spin–orbit coupling, with no atom moved.", "The crystal has an inversion, which with time reversal keeps every level twofold, so no band's spins are split.", "Coordinates of k are in the reciprocal axes of the conventional cell.", "The remaining notes are on the crystal's structure and ground state.", "r²SCAN+rVV10 puts Cu's and Ag's filled d levels too high, so such a compound's gap is typically 0.6 to 1.1 eV too narrow, and can close."], "structure": {"cell": {"a": 13.53, "b": 5.855, "c": 7.227, "beta": 98.77}, "sites": [["Cu", "4e", 0.0241, 0.1957, 0.0789], ["C", "4e", 0.167, 0.6451, 0.7302], ["C", "4e", 0.2385, 0.2098, 0.1889], ["C", "4e", 0.2567, 0.7192, 0.8364], ["C", "4e", 0.3296, 0.1399, 0.2854], ["C", "4e", 0.3392, 0.5777, 0.8643], ["N", "4e", 0.158, 0.0722, 0.1641], ["H", "4e", 0.2277, 0.1199, 0.6308], ["H", "4e", 0.261, 0.6102, 0.3945], ["H", "4e", 0.4092, 0.634, 0.9442], ["S", "4e", 0.0658, 0.6677, 0.1784], ["Cl", "4e", 0.4297, 0.1718, 0.8126]], "relaxed_in": "r²SCAN+rVV10", "starting_structure": "a measured one from the Crystallography Open Database"}, "values": {"r²SCAN_gap_without_the_coupling_eV": 1.4, "r²SCAN_gap_with_the_coupling_eV": 1.4, "valence_top_at": "zone-boundary point k = (0.5, 0, 0)", "conduction_bottom_at": "near k = (0, 0.25, 0)", "valence_spin_splitting_meV": 0, "valence_spin_splitting_coefficient_α_eV_Å": 0, "conduction_spin_splitting_meV": 0, "conduction_spin_splitting_coefficient_α_eV_Å": 0}, "ground_state": {"method": "r²SCAN+rVV10", "program": "dft", "energy_above_hull_meV_per_atom": 314, "magnetic_order": "none"}, "notes_on_the_results": {"notes": ["Without the coupling, neither edge is a threefold level that lies clear of the other bands, so no split-off energy is given.", "The remaining notes are on the crystal's structure and ground state.", "Its volume ends 6% smaller than in the measured structure from which it began. The calculation leaves out thermal and zero-point expansion."]}, "run_times": {"this_property": ["r²SCAN single point, 2 runs (48 atoms): 6 s (18 k-points) and 18 s (80 k-points) on 16 vCPUs (AMD EPYC).", "r²SCAN single point with band energies, 2 runs (48 atoms, 18 k-points): 26 s (bands at 64 k-points) and 28 s (bands at 89 k-points) on 16 vCPUs (AMD EPYC).", "r²SCAN+SOC single point with band energies (48 atoms, 18 k-points, with a search for the band edges over many further k-points): 39 s on 16 vCPUs (AMD EPYC).", "Together these used 31 vCPU-minutes."]}}